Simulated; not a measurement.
{"formula": "LaNiPtSn2", "space_group": "P4/nmm", "property": "optical response and colour of a metal", "method": {"name": "r²SCAN", "program": "dft", "known_error": "In our tests on 21 metals, its reflectance near 633 nm missed the measured one by 4 percentage points in the median, but by 19 to 28 in copper, TiN and AuAl₂, and in an earlier test by 38 in VN."}, "notes": ["The spectrum is that of independent particles, without local fields or spin–orbit coupling. The free electrons' damping isn't calculated, but taken as 0.1 eV. The transitions between bands are smeared by 0.1 eV, and their lifetimes, which would smooth peaks and dips, are left out.", "A reflectance is a flat surface's at normal incidence, and the colour is that of its mirror reflection in daylight. They and ε are means over polarisations. The film is free-standing and has that mean ε, and the sunlight is AM1.5G. The sphere is far smaller than the wavelength, and a value for a range is a mean over photon energy. The dip is the lowest clear local minimum from 390 to 750 nm, and its place is only rough.", "r²SCAN misplaces the f levels of La, so the transitions from or to them are unreliable.", "The lowest plasmon is taken as the first energy at which ε₁ rises through zero with an ε₂ under 2, or under 5 if that zero is sharp. The strongest peak of energy loss can lie far higher. Over 8 eV ε₁ often grazes zero, so the plasmon can be many eV wide, and another zero could have counted. Its energy hasn't been tested against measurement."], "caution": "The crystal's structure or ground state is in some doubt; see the notes after the results.", "structure": {"origin_choice": 2, "cell": {"a": 4.561, "c": 10.258}, "sites": [["La", "2c", 0.25, 0.25, 0.2454], ["Ni", "2c", 0.25, 0.25, 0.6168], ["Pt", "2a", 0.75, 0.25, 0], ["Sn", "2b", 0.75, 0.25, 0.5], ["Sn", "2c", 0.25, 0.25, 0.8598]], "relaxed_in": "r²SCAN", "starting_structure": "a calculated one from the Open Quantum Materials Database"}, "values": {"unscreened_plasma_energy_of_free_electrons_eV": 4.64, "least_unscreened_plasma_energy_over_polarisations_eV": 4.13, "polarisation_of_plasmon_and_onset": "across c", "lowest_plasmon_eV": 13.11, "interband_onset_eV": null, "reflectance_percent": {"450 nm": 38, "550 nm": 48, "633 nm": 54, "650 nm": 54}, "permittivity_at_633_nm": {"ε1": -4.3, "ε2": 15}, "dip_in_reflectance": {"wavelength_nm": 440, "reflectance_percent": 37}, "interband_ε2": {"0.5 eV": 45, "0.75 eV": 31, "1 eV": 23, "1.25 eV": 20, "1.5 eV": 16, "2 eV": 14, "3 eV": 10, "5 eV": 8.0}, "plasmonic_quality_−ε1/ε2_at_633_nm": 0.28, "colour_CIELAB": {"L*": 75, "a*": 4, "b*": 11, "C*": 11}, "sunlight_absorbed_by_an_opaque_piece_percent": 44, "daylight_through_a_10_nm_film_percent": 37, "width_of_hyperbolic_range_eV": 0.0, "absorption_of_a_small_sphere_in_water_um2_per_um3": {"400 to 700 nm": 20, "700 to 1350 nm": 7.1}, "mean_interband_ε2_from_800_to_2500_nm": 26}, "ground_state": {"method": "r²SCAN", "program": "dft", "energy_above_hull_meV_per_atom": 28, "magnetic_order": "none"}, "notes_on_the_results": {"notes": ["The free electrons' plasma energy is 4.64 eV (4.9 across c and 4.1 along c). The plasmon is given for light polarised across c, where the crystal conducts best. That polarisation's ε₁ first rises through zero at 1.49 eV, but with an ε₂ of 18 that is too damped to count as a plasmon. The lowest zero that is sharp, or has little loss, is the plasmon at 13.11 eV.", "Up to 8 eV, the mean ε₂ of the transitions between bands has a local peak of 12 at 3.8 eV. For light polarised across c, the ε₂ of the transitions between bands is already over 1 at 0.3 eV, the lowest energy that is looked at, so no onset is given. A clear window, in which it stays under 1 just above the plasmon, is looked for only where the plasmon lies under 5 eV.", "At 633 nm, by axis, ε is −6.0 + 18i across c and −1.0 + 9.5i along c. Depending on the polarisation, it reflects 59% across c and 44% along c, a contrast of 16 points by the unrounded values.", "The absorption of a small sphere of it in water has no strong, clear peak between 0.5 and 5 eV, but rises to 61 μm² per μm³ by 5 eV. The sphere's plasmon needs ε₁ near −3.5 and a small ε₂.", "From 3.94 eV to 5.21 eV, ε₁ is negative for one polarisation and positive for another, and that is the widest of several such stretches. But to count as hyperbolic it has to be larger in size than ε₂ in both, and no such range is 0.05 eV wide. Within that stretch it comes nearest at 4.44 eV, where ε is −2.1 + 9.1i across c and 1.9 + 8.9i along c.", "The remaining notes are on the crystal's structure and ground state.", "Another structure of this formula, one from OQMD in space group P2_1/m, lies 25 meV per atom below the crystal."]}, "run_times": {"this_property": ["r²SCAN single point with independent-particle optics (10 atoms, 294 k-points, 147-point k-mesh for the optics, 183 bands, k·p interpolation between the k-points): 2.8 min on 4 vCPUs (Intel Xeon)."]}}